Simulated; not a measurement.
{"material": "amorphous SiO₂/largely crystalline HfO₂ with an oxide layer of 75% Ti and 25% Mg", "family": "dipole layers between amorphous silica and largely crystalline hafnia", "design": {"dopant": "Mg", "codopant": "Ti", "share": 75}, "added_cations_1e14_per_cm2": {"Mg": 1.81, "Ti": 5.44}, "method": "Learned potentials made this structure. NEP89 quenched the two films, and PET-MAD relaxed them, and then, with every mass set to 25 u, melted the middle of the stack at 5000 K, held it at 3200 K for 4.5 ps, cooled it to 1400 K in 9 ps and then to 100 K, and relaxed it. r²SCAN at 500 eV (PAW, Γ point, dipole correction) then relaxed it for up to 12 steps, towards 0.12 eV/Å. Atoms tagged 0 stayed where the potentials put them, and those tagged 2 moved as one body. The undoped stacks' and crystalline oxides' values were calculated beforehand in the DFT code, with the same PAW files. A threshold shift is the vacuum step of a blank, which is the same stack with a layer of HfO₂, less this stack's.", "check_against_measurements": "This method missed its check: for six elements, differences between mean shifts were 0.32 V off, where 0.25 was allowed and predicting no change gives 0.44. That supports a large change's direction, and not its size. The other quantities are unchecked. Measured with Ti alone, in other stacks: about +0.25 V for 1 nm of its oxide (Maeng et al., Applied Physics Letters 96, 082905, 2010).", "limits": "There is no silicon channel, gate metal or fixed charge, and the layer was put at the interface by hand. The potentials have no explicit long-range electrostatics. PET-MAD's energies favour large dipoles more than r²SCAN's do, so it probably exaggerates differences between layers. The slab's free faces can set its gap. The melt's height is fixed by an assumed volume for each oxide, which the added thickness mostly repeats.", "note": "This is one small glass. Its step scatters from glass to glass by 0.6 to 1.2 V, depending on the layer, so only the mean of many is a prediction. A state's shares are as the DFT code divides it among the atoms, and another division would give other shares.", "zero_of_the_shifts": "The blank only adds HfO₂ to HfO₂, which should shift nothing, yet its vacuum step lies 0.26 ± 0.05 V from that of the stack with no layer, for an unknown cause. So the zero of these shifts is unsure by about that much, and those from the blank were mostly more negative than the measured ones. This layer's mean shift is negative from the blank and positive from the stack with no layer, so the calculation doesn't show which way it moves a threshold.", "threshold_shift_of_all_cells_V": {"mean": -0.209, "standard_error": 0.064, "cells": 125, "mean_from_the_stack_with_no_layer": 0.057}, "r2SCAN": {"vacuum_step_hafnia_less_silica_eV": -0.514, "slab_gap_eV": 2.861, "highest_filled_state_shares": {"Si": 0.0, "O": 0.95, "Hf": 0.05, "Ti": 0.0, "Mg": 0.0}, "lowest_empty_state_shares": {"Si": 0.01, "O": 0.2, "Hf": 0.01, "Ti": 0.78, "Mg": 0.0}, "threshold_shift_V": -1.029, "largest_force_left_eV_per_angstrom": 1.578, "dopants": {"Mg": {"effective_coordination_number": 3.67, "oxygen_bond_angstrom": 2.022, "share_of_its_oxygens_on_Si": 0.14, "share_of_its_oxygens_on_Hf": 0.71}, "Ti": {"effective_coordination_number": 4.29, "oxygen_bond_angstrom": 1.869, "share_of_its_oxygens_on_Si": 0.17, "share_of_its_oxygens_on_Hf": 0.67}}, "Si_O_Si_bridges": 45, "oxygens_on_one_Si": 6, "O_O_bonds": 0}, "structure_from_the_learned_potentials": {"cell_angstrom": [10.5, 10.5, 29.0], "elements": "Si O Si Si Si O O O O Si O O Si O O O O O Si O O Si O O Si Si O Si O Si O O O O Si O O Si O Si O O O Si Si O Si Si Si O Si O O O Si O O O O O O O O Si O O O O O Si O O Hf O Hf O O O O O O Hf O O O Hf Hf O Hf O O Hf Hf Hf O O Hf O Hf O O Hf Hf Hf O Hf O O O Hf O O Hf Hf Hf O O O O O O Hf O O Hf O O O O O O O O O O Hf O O Hf Hf O O O O O Ti O O O Ti Ti O O O Mg O Mg O Ti Ti O O O O Ti O", "tags": "0000100111000100000111001101100111011011100001101100001110011011110010002212121222122121222221112111211221222211221221211221112222211111121111111111111111111111111111", "positions_angstrom": [[8.664, 9.329, 6.432], [10.185, 8.838, 6.371], [7.684, 6.596, 6.285], [7.259, 2.282, 8.711], [7.769, 8.763, 11.85], [2.057, 10.131, 6.353], [5.978, 1.662, 7.917], [2.31, 6.028, 11.549], [4.264, 7.741, 12.079], [2.787, 2.353, 9.308], [9.453, 3.037, 5.438], [3.985, 9.291, 7.828], [4.941, 5.082, 6.458], [10.171, 10.326, 9.851], [10.035, 4.465, 7.687], [1.264, 8.725, 8.417], [8.048, 9.364, 7.952], [1.68, 3.224, 8.484], [7.469, 8.053, 8.751], [3.972, 0.043, 12.352], [3.491, 7.395, 9.647], [2.531, 0.523, 11.771], [6.226, 5.941, 5.942], [8.746, 0.332, 5.822], [5.186, 4.413, 9.43], [3.748, 6.592, 11.041], [8.416, 2.32, 7.596], [9.158, 0.721, 10.794], [4.106, 3.228, 9.543], [5.539, 1.998, 6.371], [4.389, 0.881, 6.101], [8.446, 5.609, 14.517], [0.377, 7.731, 10.633], [7.948, 1.409, 9.931], [3.386, 0.126, 7.142], [2.414, 1.816, 10.801], [0.431, 5.073, 10.067], [2.026, 5.938, 6.306], [8.62, 10.133, 11.876], [4.833, 9.263, 11.852], [6.669, 3.688, 9.37], [6.88, 1.986, 5.448], [7.811, 8.13, 5.684], [4.512, 8.522, 9.129], [0.859, 4.606, 8.601], [1.769, 1.024, 13.162], [1.785, 0.205, 14.71], [1.22, 8.806, 6.795], [0.723, 6.227, 11.159], [4.864, 5.432, 10.696], [9.922, 4.499, 6.058], [8.8, 5.603, 5.663], [1.813, 5.718, 7.906], [5.887, 7.891, 8.611], [9.333, 6.579, 13.536], [9.067, 2.269, 14.689], [0.892, 6.821, 18.234], [4.932, 5.23, 8.062], [3.539, 5.602, 5.84], [1.937, 9.76, 10.931], [0.758, 10.351, 18.013], [0.9, 5.006, 5.542], [4.897, 9.577, 10.266], [0.805, 9.142, 9.921], [7.806, 8.153, 10.332], [8.309, 7.629, 12.847], [4.967, 3.49, 6.147], [1.839, 7.519, 6.052], [2.486, 9.349, 14.335], [8.409, 1.913, 6.024], [7.998, 6.759, 7.899], [3.024, 1.074, 8.386], [6.186, 5.152, 22.036], [7.298, 3.402, 21.746], [4.665, 10.316, 19.457], [10.019, 10.4, 21.548], [0.705, 4.896, 19.87], [7.628, 1.653, 23.56], [7.695, 9.891, 15.234], [4.819, 1.649, 23.512], [10.018, 3.395, 21.544], [3.522, 10.399, 23.135], [1.249, 5.314, 16.17], [2.05, 10.398, 21.743], [7.299, 10.404, 21.746], [2.05, 8.709, 18.354], [0.934, 1.649, 22.025], [3.454, 5.282, 19.378], [0.936, 8.649, 22.027], [2.378, 8.65, 23.557], [2.377, 1.652, 23.551], [8.774, 3.399, 23.133], [0.936, 5.148, 22.026], [9.838, 3.333, 19.402], [8.602, 1.64, 19.691], [1.579, 8.299, 16.364], [6.187, 8.653, 22.034], [8.379, 3.464, 17.775], [9.689, 7.106, 19.387], [5.938, 5.151, 19.906], [4.77, 10.402, 21.552], [4.776, 7.052, 19.328], [1.842, 4.9, 18.174], [8.773, 10.402, 23.134], [7.63, 5.15, 23.562], [2.041, 1.518, 17.998], [10.072, 1.65, 23.504], [4.82, 5.151, 23.51], [2.048, 6.899, 21.744], [6.184, 1.652, 22.035], [5.91, 1.606, 19.91], [2.144, 1.207, 15.905], [3.522, 6.898, 23.136], [3.52, 3.399, 23.135], [9.809, 10.432, 19.407], [10.017, 6.898, 21.544], [4.82, 8.649, 23.507], [9.108, 7.006, 17.014], [2.377, 5.149, 23.556], [3.238, 3.347, 17.707], [3.392, 1.638, 19.596], [8.776, 6.9, 23.135], [7.63, 8.656, 23.561], [0.67, 1.668, 19.858], [4.389, 3.396, 19.506], [2.882, 6.489, 14.404], [4.769, 6.9, 21.551], [10.072, 5.147, 23.501], [4.769, 3.4, 21.552], [2.049, 3.401, 21.739], [10.072, 8.645, 23.503], [0.675, 3.227, 17.878], [8.842, 0.702, 17.348], [5.9, 8.658, 19.922], [0.655, 8.678, 19.937], [3.625, 8.035, 15.472], [8.628, 5.305, 19.426], [7.298, 6.903, 21.751], [7.182, 6.703, 15.968], [7.168, 1.755, 18.262], [8.712, 8.77, 19.254], [3.717, 7.462, 17.517], [3.294, 10.305, 17.938], [6.72, 4.815, 16.28], [6.487, 6.676, 17.952], [9.008, 0.57, 15.58], [6.442, 1.887, 16.068], [10.342, 7.368, 14.509], [4.671, 9.864, 15.434], [7.082, 4.968, 18.419], [6.11, 0.049, 16.023], [5.859, 3.402, 18.141], [10.241, 5.872, 12.392], [6.327, 9.23, 12.417], [5.058, 3.466, 16.274], [6.099, 10.484, 17.883], [8.282, 3.786, 15.678], [0.097, 0.232, 14.674], [0.328, 7.01, 16.232], [0.05, 2.116, 13.449], [9.917, 1.831, 11.736], [0.923, 3.602, 13.71], [3.678, 3.94, 15.004], [5.573, 7.395, 15.24], [2.279, 4.821, 14.6], [3.43, 8.569, 19.817]]}, "structure_after_r2SCAN": {"cell_angstrom": [10.5, 10.5, 29.0], "elements": "Si O Si Si Si O O O O Si O O Si O O O O O Si O O Si O O Si Si O Si O Si O O O O Si O O Si O Si O O O Si Si O Si Si Si O Si O O O Si O O O O O O O O Si O O O O O Si O O Hf O Hf O O O O O O Hf O O O Hf Hf O Hf O O Hf Hf Hf O O Hf O Hf O O Hf Hf Hf O Hf O O O Hf O O Hf Hf Hf O O O O O O Hf O O Hf O O O O O O O O O O Hf O O Hf Hf O O O O O Ti O O O Ti Ti O O O Mg O Mg O Ti Ti O O O O Ti O", "tags": "0000100111000100000111001101100111011011100001101100001110011011110010002212121222122121222221112111211221222211221221211221112222211111121111111111111111111111111111", "positions_angstrom": [[8.664, 9.329, 6.432], [10.185, 8.838, 6.371], [7.684, 6.596, 6.285], [7.259, 2.282, 8.711], [7.764, 8.751, 11.843], [2.057, 10.131, 6.353], [5.978, 1.662, 7.917], [2.309, 6.026, 11.553], [4.25, 7.745, 12.095], [2.784, 2.352, 9.309], [9.453, 3.037, 5.438], [3.985, 9.291, 7.828], [4.941, 5.082, 6.458], [10.148, 10.278, 9.832], [10.035, 4.465, 7.687], [1.264, 8.725, 8.417], [8.048, 9.364, 7.952], [1.68, 3.224, 8.484], [7.469, 8.053, 8.751], [3.965, 0.055, 12.325], [3.497, 7.392, 9.653], [2.521, 0.484, 11.722], [6.226, 5.941, 5.942], [8.746, 0.332, 5.822], [5.18, 4.412, 9.433], [3.746, 6.594, 11.05], [8.416, 2.32, 7.596], [9.143, 0.69, 10.761], [4.099, 3.231, 9.548], [5.539, 1.998, 6.371], [4.389, 0.881, 6.101], [8.36, 5.463, 14.357], [0.373, 7.709, 10.627], [7.924, 1.378, 9.909], [3.386, 0.126, 7.142], [2.404, 1.807, 10.796], [0.437, 5.058, 10.06], [2.026, 5.938, 6.306], [8.601, 10.127, 11.863], [4.824, 9.267, 11.858], [6.663, 3.686, 9.366], [6.88, 1.986, 5.448], [7.811, 8.13, 5.684], [4.512, 8.522, 9.129], [0.859, 4.606, 8.601], [1.685, 0.84, 13.085], [1.56, -0.104, 14.55], [1.22, 8.806, 6.795], [0.725, 6.208, 11.151], [4.86, 5.428, 10.702], [9.922, 4.499, 6.058], [8.8, 5.603, 5.663], [1.813, 5.718, 7.906], [5.887, 7.891, 8.611], [9.266, 6.478, 13.454], [9.093, 2.177, 14.509], [0.786, 6.302, 18.039], [4.932, 5.23, 8.062], [3.539, 5.602, 5.84], [1.969, 9.728, 10.86], [0.665, 9.774, 17.858], [0.9, 5.006, 5.542], [4.899, 9.567, 10.27], [0.797, 9.116, 9.914], [7.802, 8.161, 10.319], [8.291, 7.557, 12.762], [4.967, 3.49, 6.147], [1.839, 7.519, 6.052], [2.235, 9.012, 14.196], [8.409, 1.913, 6.024], [7.998, 6.759, 7.899], [3.024, 1.074, 8.386], [6.039, 4.574, 21.812], [7.151, 2.824, 21.522], [4.561, 9.763, 19.216], [9.872, 9.822, 21.324], [0.562, 4.362, 19.655], [7.481, 1.075, 23.336], [7.807, 9.434, 14.858], [4.672, 1.072, 23.288], [9.871, 2.817, 21.32], [3.375, 9.821, 22.911], [1.308, 4.908, 15.942], [1.903, 9.821, 21.519], [7.152, 9.826, 21.523], [1.942, 8.169, 18.233], [0.787, 1.071, 21.801], [3.355, 4.739, 19.156], [0.789, 8.071, 21.804], [2.23, 8.072, 23.334], [2.23, 1.074, 23.327], [8.627, 2.822, 22.909], [0.789, 4.57, 21.802], [9.7, 2.776, 19.182], [8.466, 1.08, 19.447], [1.583, 7.806, 16.217], [6.04, 8.076, 21.81], [8.252, 2.93, 17.543], [9.568, 6.539, 19.206], [5.816, 4.474, 19.667], [4.623, 9.824, 21.328], [4.648, 6.496, 19.129], [1.735, 4.35, 17.987], [8.626, 9.824, 22.911], [7.483, 4.573, 23.338], [1.898, 0.979, 17.832], [9.924, 1.072, 23.281], [4.673, 4.573, 23.287], [1.901, 6.321, 21.52], [6.036, 1.075, 21.812], [5.79, 1.06, 19.643], [1.984, 0.815, 15.78], [3.375, 6.321, 22.912], [3.373, 2.821, 22.911], [9.664, 9.868, 19.178], [9.87, 6.32, 21.32], [4.673, 8.071, 23.284], [9.044, 6.381, 16.868], [2.23, 4.571, 23.333], [3.034, 2.782, 17.605], [3.28, 1.023, 19.392], [8.629, 6.322, 22.912], [7.483, 8.078, 23.338], [0.533, 1.129, 19.625], [4.3, 2.792, 19.241], [3.21, 6.182, 14.396], [4.622, 6.322, 21.328], [9.925, 4.57, 23.277], [4.622, 2.822, 21.329], [1.902, 2.823, 21.516], [9.925, 8.067, 23.28], [0.499, 2.729, 17.64], [8.777, 0.143, 17.138], [5.783, 8.097, 19.694], [0.494, 8.102, 19.742], [3.537, 7.885, 15.384], [8.489, 4.73, 19.222], [7.151, 6.325, 21.528], [7.182, 6.39, 15.975], [7.06, 1.144, 17.967], [8.587, 8.195, 18.98], [3.674, 6.992, 17.351], [3.195, 9.718, 17.664], [6.713, 4.425, 16.026], [6.406, 6.115, 17.838], [8.748, 0.338, 15.366], [6.668, 1.089, 15.789], [10.27, 7.188, 14.484], [4.521, 9.719, 14.945], [6.967, 4.364, 18.206], [6.093, -0.85, 15.741], [5.721, 2.79, 17.769], [10.221, 5.802, 12.339], [6.319, 9.209, 12.411], [5.344, 2.865, 15.819], [5.965, 9.901, 17.616], [8.486, 3.662, 15.555], [-0.092, 0.059, 14.471], [0.34, 6.54, 16.086], [0.048, 2.034, 13.36], [9.933, 1.812, 11.631], [1.06, 3.47, 13.555], [3.789, 3.506, 14.837], [5.783, 7.739, 15.6], [2.471, 4.514, 14.444], [3.309, 8.032, 19.665]]}, "run_times": ["melt and quench of 2 cells with the learned potential PET-MAD, 64 runs (166 atoms): 2,293 to 5,733 s each on 4 vCPUs (AMD EPYC, Intel Xeon).", "r²SCAN relaxation, 127 runs (166 atoms): 90 to 1,188 s each on 16 vCPUs (AMD EPYC, Intel Xeon).", "HSE06 single point, 4 runs (166 atoms): 429 to 590 s each on 16 vCPUs (AMD EPYC)."]}